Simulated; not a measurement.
{"material": "PtSe₂ on HfSe₂, antiparallel", "series": ["One layer on HfSe₂, antiparallel, on a common lattice: the upper layer changes", "PtSe₂ on one layer, antiparallel, on a common lattice: the lower layer changes"], "method": "Plane-wave PAW DFT in VASP, with static nuclei and a dipole correction, for a free-standing stack. It's relaxed in r²SCAN+rVV10 at 400 eV and 12×12 k-points, and again in each of rev-vdW-DF2, optB86b-vdW and LDA, on that method's own lattice. The layers are strained to one lattice, at which their tensions cancel, so there is no moiré. HSE06-D3(BJ) gives single points on the r²SCAN+rVV10 structures, at 350 eV and 9×9 k-points. Levels are generalised Kohn–Sham ones, on the mesh and the lines of symmetry, or for HSE06 on its mesh and at the main method's edges and valleys. Spin–orbit coupling is left out unless it's named, and starts with spin were tried in r²SCAN+rVV10. Each layer's type of structure is assumed, and it may never have been made in that form. The whole upper layer is shifted along the cell's long diagonal, and at each shift only its mean place in the plane is held. Each stacking keeps its symmetry, which in the hollows is threefold. Barriers and stresses are read from a Fourier series through those energies and slopes. Real bilayers switch by moving their walls, so the barrier gives no coercive field. The FFT grids are set by hand, so that compared runs share them, and VASP warns wherever one is under its accurate size.", "definitions": "In the eclipsed stacking the facing anions lie over each other, and the hollow ones are a third and two thirds of the cell's long diagonal from it. A stacking's letters are its planes' sites from the bottom, with capitals for the anions and a space between layers. Two layers are parallel if the sites run the same way from the first plane of each to its second. The binding energy is against the layers alone on the same lattice, per area of one interface, and a spacing is between the facing planes of atoms. The potential's step is the electrostatic potential in the vacuum above less that below, and so is positive where the dipole points up. An electron's vacuum level is that much higher below than above. The polarisation is the dipole per area, which is ε₀ times the step. The moved electrons are those that cross the middle of a gap as the layers are put together.", "known_errors": ["Against measurements, r²SCAN+rVV10's mean absolute error, as a share of their mean, is 16% for the steps of BN's and four dichalcogenides' parallel stacks of 2 to 6 layers (chiefly Wang et al., arXiv:2108.07659, and Cao et al., arXiv:2407.20303; 14 values, mostly too low; 18% in changes between like cases, with 13 of 16 the right way; mark met); 2.8% for a BN bilayer's steps up to 1.7 GPa (arXiv:2609.30491; 5 values, mostly too high; 13% in changes between like cases, with 10 of 10 the right way; mark met); 6% for the splittings at K between the layers of WSe₂ (2 values; 36% in changes between like cases, with 1 of 1 the right way; mark met); 7% for bilayers' shear modes (10 values, mostly too low; 29% in changes between like cases, with 4 of 4 the right way; mark met); 6% for their breathing modes (7 values, mostly too low; 48% in changes between like cases, with 5 of 5 the right way; mark met); 51% for a shear wall's width in WS₂ (Weston et al., arXiv:1911.12664, who don't define it; 1 value, too high; mark missed); 0.3% for hexagonal layers' lattice constants, against their bulk crystals' (11 values, mostly too high; 2.2% in changes between like cases, with 53 of 53 the right way; mark met); 1.6% for the distances between layers' middles, against their bulk crystals' (13 values, mostly too high; 3.4% in changes between like cases, with 67 of 67 the right way; mark met). The marks are our own, and were set beforehand.", "Barriers and binding energies weren't checked against measurements. In an early sample of these bilayers, the bridge's energy differs from the RPA's by 6% (40 cases, and 30% at worst) in r²SCAN+rVV10, and by 77% (40 cases, mostly above, and 124% at worst) in HSE06-D3(BJ). Neither the RPA nor HSE06-D3(BJ) has its own spacings, on which that energy depends steeply.", "The LDA has no long-range dispersion. Its binding energies in an early sample of bilayers differ from r²SCAN+rVV10's by 34% (144 cases, mostly below, and 50% at worst).", "In an early sample, Quantum ESPRESSO differs from VASP by 7% (47 cases, mostly below, and at worst −9.9 against +1.9 mV) in the step, and 11% (56 cases, mostly below, and 18% at worst) in the bridge's energy. Each such percentage is the sum of the differences' sizes over the sum of the values'. A later case can differ by more than the sample's worst.", "A Janus layer's own step differs between the codes through Quantum ESPRESSO's potentials, which were made for PBE. In one MoSSe layer its step is 11% under VASP's with PseudoDojo's and 5% over with SG15's, while harder potentials move VASP's by under 2%.", "Band edges and gaps weren't checked against measurements. These methods' gaps, HSE06's included, are usually under a free layer's quasiparticle gap."], "layers_from_the_bottom": [{"layer": "HfSe₂", "structure": "octahedral (T)", "r²SCAN+rVV10": {"own_lattice_constant_A": 3.748, "strain_percent": -0.86, "size_of_its_own_step_V": 0.0}}, {"layer": "PtSe₂", "structure": "octahedral (T)", "r²SCAN+rVV10": {"own_lattice_constant_A": 3.687, "strain_percent": 0.78, "size_of_its_own_step_V": 0.0}}], "symmetry": "The two hollow stackings aren't related by symmetry, so they can differ in energy, and their dipoles needn't be opposite.", "lattice_constant_A": {"r²SCAN+rVV10": 3.716, "rev-vdW-DF2": 3.723, "optB86b-vdW": 3.719, "LDA": 3.676}, "binding_energy_in_the_lower_hollow_meV_per_A2": {"r²SCAN+rVV10": 18.44, "LDA": 13.75}, "stackings": {"first hollow": {"sites": "AbC AcB", "spacing_A": {"r²SCAN+rVV10": 3.116, "rev-vdW-DF2": 3.018, "optB86b-vdW": 3.022, "LDA": 2.879}, "potential's_step_mV": {"r²SCAN+rVV10": -31.9, "rev-vdW-DF2": -43.6, "optB86b-vdW": -36.5, "LDA": -29.6, "HSE06-D3(BJ)": -36.2}, "upward_force_left_on_the_upper_layer_eV_per_A_per_cell": {"HSE06-D3(BJ)": -0.144}, "electrons_moved_up_1e12_per_cm2": {"r²SCAN+rVV10": [1.13]}, "shear_mode_of_rigid_layers_per_cm": {"r²SCAN+rVV10": 13.9, "optB86b-vdW": 14.2, "LDA": 15.3}, "breathing_mode_of_rigid_layers_per_cm": {"r²SCAN+rVV10": 26.5, "rev-vdW-DF2": 27.5, "optB86b-vdW": 27.4, "LDA": 30.2}, "gap_eV": {"r²SCAN+rVV10": 0.806, "rev-vdW-DF2": 0.448, "optB86b-vdW": 0.444, "LDA": 0.29, "HSE06": 1.142}, "valence_and_conduction_edges_against_the_vacuum_above_eV": {"r²SCAN+rVV10": [-5.85, -5.044], "rev-vdW-DF2": [-5.689, -5.241], "optB86b-vdW": [-5.638, -5.193], "LDA": [-5.618, -5.328], "HSE06": [-6.034, -4.892]}, "their_places": {"r²SCAN+rVV10": ["Γ, with 94% and 6% on the layers from the bottom", "M, with 99% and 1% on the layers from the bottom"], "rev-vdW-DF2 with spin–orbit coupling": ["Γ, with 93% and 7% on the layers from the bottom", "M, with 99% and 1% on the layers from the bottom"], "HSE06": ["Γ, with 89% and 11% on the layers from the bottom", "M, with 99% and 1% on the layers from the bottom"]}}, "second hollow": {"sites": "AbC BaC", "energy_over_the_first_hollow_meV_per_cell": {"r²SCAN+rVV10": 15.85, "LDA": 23.99, "HSE06-D3(BJ)": 18.62}, "spacing_A": {"r²SCAN+rVV10": 3.167, "rev-vdW-DF2": 3.062, "optB86b-vdW": 3.066, "LDA": 2.929}, "potential's_step_mV": {"r²SCAN+rVV10": -163.8, "rev-vdW-DF2": -199.0, "optB86b-vdW": -190.1, "LDA": -231.6, "HSE06-D3(BJ)": -159.5}, "upward_force_left_on_the_upper_layer_eV_per_A_per_cell": {"HSE06-D3(BJ)": -0.14}, "electrons_moved_up_1e12_per_cm2": {"r²SCAN+rVV10": [4.77]}, "shear_mode_of_rigid_layers_per_cm": {"r²SCAN+rVV10": 11.3, "optB86b-vdW": 11.7, "LDA": 11.7}, "breathing_mode_of_rigid_layers_per_cm": {"r²SCAN+rVV10": 24.6, "rev-vdW-DF2": 25.2, "optB86b-vdW": 25.2, "LDA": 26.3}, "gap_eV": {"r²SCAN+rVV10": 0.762, "rev-vdW-DF2": 0.411, "optB86b-vdW": 0.418, "LDA": 0.223, "HSE06": 1.118}, "valence_and_conduction_edges_against_the_vacuum_above_eV": {"r²SCAN+rVV10": [-5.934, -5.172], "rev-vdW-DF2": [-5.804, -5.392], "optB86b-vdW": [-5.76, -5.342], "LDA": [-5.745, -5.523], "HSE06": [-6.13, -5.011]}, "their_places": {"r²SCAN+rVV10": ["0.24 of the way from Γ to K, with 21% and 79% on the layers from the bottom", "M, with 99% and 1% on the layers from the bottom"], "rev-vdW-DF2 with spin–orbit coupling": ["Γ, with 78% and 22% on the layers from the bottom", "M, with 99% and 1% on the layers from the bottom"], "HSE06": ["Γ, with 57% and 43% on the layers from the bottom", "M, with 99% and 1% on the layers from the bottom"]}}, "bridge": {"sites": "midway between the hollows", "energy_over_the_first_hollow_meV_per_cell": {"r²SCAN+rVV10": 23.3, "LDA": 28.29, "HSE06-D3(BJ)": 36.5}, "spacing_A": {"r²SCAN+rVV10": 3.245, "LDA": 3.009}, "potential's_step_mV": {"r²SCAN+rVV10": -53.4, "LDA": -56.3, "HSE06-D3(BJ)": -58.8}, "upward_force_left_on_the_upper_layer_eV_per_A_per_cell": {"HSE06-D3(BJ)": -0.136}}, "eclipsed": {"sites": "AbC CbA", "energy_over_the_first_hollow_meV_per_cell": {"r²SCAN+rVV10": 85.5, "LDA": 85.98, "HSE06-D3(BJ)": 147.58}, "spacing_A": {"r²SCAN+rVV10": 3.753, "rev-vdW-DF2": 3.647, "optB86b-vdW": 3.647, "LDA": 3.551}, "potential's_step_mV": {"r²SCAN+rVV10": 100.0, "rev-vdW-DF2": 124.7, "optB86b-vdW": 126.5, "LDA": 190.8, "HSE06-D3(BJ)": 77.7}, "upward_force_left_on_the_upper_layer_eV_per_A_per_cell": {"HSE06-D3(BJ)": -0.114}}}, "sliding_between_the_hollows": {"change_in_the_step_from_the_first_to_the_second_mV": {"r²SCAN+rVV10": -131.9, "rev-vdW-DF2": -155.4, "optB86b-vdW": -153.7, "LDA": -202.0, "HSE06-D3(BJ)": -123.3}, "half_the_change_in_polarisation_pC_per_m": {"r²SCAN+rVV10": 0.584, "rev-vdW-DF2": 0.688, "optB86b-vdW": 0.68, "LDA": 0.894, "HSE06-D3(BJ)": 0.546}, "methods_agree_on_that_change's_sign": "yes", "methods_agree_on_the_lower_hollow": "yes", "barrier_from_the_lower_hollow_meV_per_cell": {"r²SCAN+rVV10": 24.35, "LDA": 30.76}, "barrier_from_the_lower_hollow_meV_per_A2": {"r²SCAN+rVV10": 2.036, "LDA": 2.628}, "barrier_from_the_higher_hollow_meV_per_cell": {"r²SCAN+rVV10": 8.5, "LDA": 6.77}, "largest_shear_stress_out_of_the_lower_hollow_MPa": {"r²SCAN+rVV10": 410.0, "LDA": 501.0}}, "r²SCAN+rVV10_along_the_long_diagonal": {"shift_from_the_eclipsed_stacking_A": [0.0, 1.073, 2.145, 2.682, 3.218, 3.755, 4.291, 5.364], "energy_meV_per_cell": [85.5, 54.62, 0.0, 11.41, 23.3, 21.99, 15.85, 57.71], "spacing_A": [3.753, 3.477, 3.116, 3.176, 3.245, 3.223, 3.167, 3.497], "potential's_step_mV": [100.0, 51.9, -31.9, -28.6, -53.4, -114.0, -163.8, 25.4]}, "r²SCAN+rVV10_structure_in_the_first_hollow": {"cell_A": [[3.2182, -1.858, 0.0], [3.2182, 1.858, 0.0], [0.0, 0.0, 23.0]], "fractional_positions": {"Se": "0.0000 0.0000 0.3068; 0.6667 0.6667 0.4437; 0.0000 0.0000 0.5792; 0.3333 0.3333 0.6932", "Hf": "0.3333 0.3333 0.3752", "Pt": "0.6667 0.6667 0.6361"}}, "run_times": ["r²SCAN+rVV10 relaxation in VASP, 15 runs (3 to 6 atoms): 47 to 554 s each on 8 vCPUs (AMD EPYC, Intel Xeon).", "r²SCAN+rVV10 relaxation in VASP, 6 runs (6 atoms): 395 to 658 s each on 16 vCPUs (AMD EPYC, Intel Xeon).", "r²SCAN+rVV10 single point and bands in VASP, 2 runs (6 atoms): 214 to 380 s each on 16 vCPUs (AMD EPYC).", "r²SCAN+rVV10 single points in VASP, 2 runs (6 atoms): 620 to 2,018 s each on 8 vCPUs (AMD EPYC).", "rev-vdW-DF2 relaxation in VASP, 18 runs (3 to 6 atoms): 30 to 1,510 s each on 8 vCPUs (AMD EPYC, Intel Xeon).", "rev-vdW-DF2 single point and bands in VASP, 2 runs (6 atoms): 179 to 259 s each on 8 vCPUs (AMD EPYC).", "rev-vdW-DF2 single point and bands with spin–orbit coupling in VASP, 2 runs (6 atoms): 342 to 506 s each on 16 vCPUs (AMD EPYC).", "rev-vdW-DF2 single points in VASP, 2 runs (6 atoms): 777 to 1,280 s each on 8 vCPUs (AMD EPYC).", "optB86b-vdW relaxation in VASP, 18 runs (3 to 6 atoms): 30 to 1,367 s each on 8 vCPUs (AMD EPYC, Intel Xeon).", "optB86b-vdW single point and bands in VASP, 2 runs (6 atoms): 464 to 857 s each on 8 vCPUs (AMD EPYC).", "optB86b-vdW single points in VASP, 2 runs (6 atoms): 1,022 to 1,072 s each on 8 vCPUs (AMD EPYC).", "LDA relaxation in VASP, 18 runs (3 to 6 atoms): 15 to 1,342 s each on 8 vCPUs (AMD EPYC, Intel Xeon).", "LDA single point and bands in VASP, 2 runs (6 atoms): 248 to 257 s each on 8 vCPUs (AMD EPYC).", "LDA single points in VASP, 2 runs (6 atoms): 743 to 877 s each on 8 vCPUs (AMD EPYC).", "HSE06-D3(BJ) single point in VASP, 4 runs (6 atoms): 714 to 1,163 s each on 32 vCPUs (AMD EPYC).", "r²SCAN+rVV10 single points with spin in VASP, 2 runs (6 atoms): 606 to 768 s each on 8 vCPUs (AMD EPYC).", "r²SCAN+rVV10 single points of the layers, together and alone, in VASP, 2 runs (6 atoms): 422 to 695 s each on 8 vCPUs (AMD EPYC)."]}